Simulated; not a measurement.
{"formula": "Cu10Ge3", "space_group": "P6_3", "property": "electric field gradients and quadrupole couplings", "method": {"name": "r²SCAN", "program": "dft", "known_error": "In our tests on 74 crystals, 83 quadrupole couplings of various elements lay typically 10% from the measured ones, and within 25% four times in five, though small ones can be far off."}, "caution": "Some of these results are doubtful; see the notes after them.", "values": {"sites": null}, "structure": {"cell": {"a": 7.073, "c": 7.514}, "sites": [["Cu", "2a", 0, 0, 0], ["Cu", "2b", "1/3", "2/3", 0.0868], ["Cu", "2b", "1/3", "2/3", 0.4114], ["Cu", "2b", "1/3", "2/3", 0.7536], ["Cu", "6c", 0.0258, 0.7085, 0.2475], ["Cu", "6c", 0.0291, 0.6722, 0.5849], ["Ge", "6c", 0.0219, 0.6757, 0.9163]], "relaxed_in": "r²SCAN", "starting_structure": "a guess, made by putting other elements into another crystal's structure, and relaxing or resizing it with learned potentials"}, "ground_state": {"method": "r²SCAN", "program": "dft", "energy_above_hull_meV_per_atom": 36, "magnetic_order": "none"}, "notes_on_the_results": {"notes": ["The gradients are for atoms at rest. Vzz is the tensor's principal value of largest size, in 10²¹ V/m², and η its asymmetry. C_Q is the size of eQVzz/h, for ⁶³Cu, which has spin 3/2 and Q = −220 mb (Stone, IAEA, INDC(NDS)-0833, 2021). A site's number counts its element's sites in the structure's order. None is given as a value, since a gradient at Cu didn't settle.", "At Cu1, Vzz = +2.20 along c and η = 0, so ⁶³Cu has C_Q = 11.7 MHz and its NQR line at 5.85 MHz. A coarser mesh of k-points changes it by 15%.", "At Cu2, Vzz = +1.02 along c (towards a neighbouring Cu) and η = 0, so ⁶³Cu has C_Q = 5.41 MHz and its NQR line at 2.71 MHz. A coarser mesh of k-points changes it by 17%.", "The gradient at Cu3 didn't settle, since its Vzz of about 0.00 changes by 0.13 on a coarser mesh of k-points.", "At Cu4, Vzz = +0.82 along c (towards a neighbouring Cu) and η = 0, so ⁶³Cu has C_Q = 4.37 MHz and its NQR line at 2.19 MHz. A coarser mesh of k-points changes it by 21%.", "The gradient at Cu5 didn't settle, since its Vzz of about −1.03 changes by 0.29 on a coarser mesh of k-points.", "The gradient at Cu6 didn't settle, since its Vzz of about −0.91 changes by 0.31 on a coarser mesh of k-points.", "By Löwdin's projections, Cu1's d orbitals hold 9.77 electrons, and dxy + dx²−y² − (dxz + dyz)/2 − dz² is −0.08, with z along the axis of Vzz; Cu2's d orbitals hold 9.79 electrons, and dxy + dx²−y² − (dxz + dyz)/2 − dz² is −0.01, with z along the axis of Vzz; Cu4's d orbitals hold 9.78 electrons, and dxy + dx²−y² − (dxz + dyz)/2 − dz² is −0.01, with z along the axis of Vzz. These counts move charge from anions to cations, so they compare only between sites with like neighbours, and to about 0.03 electron. A positive imbalance makes Vzz more positive, but uneven p orbitals, which aren't counted, often outweigh it.", "Vzz at other sites: Ge +2.26.", "At another element's site that isn't called unsure, a coarser mesh of k-points may change the gradient by up to a quarter, or by 0.04 × 10²¹ V/m² where it is small.", "The remaining notes are on the crystal's structure and ground state.", "Learned potentials relaxed some other structures of this formula and put them higher, and DFT didn't calculate them, so one may still be lower."]}, "run_times": {"this_property": ["r²SCAN single point with electric field gradients, 2 runs (26 atoms): 37 s (6×6×6 k-mesh) and 52 s (448 k-points) on 16 vCPUs (AMD EPYC).", "r²SCAN single point (26 atoms, 7×7×7 k-mesh): 56 s on 16 vCPUs (AMD EPYC).", "Together these used 39 vCPU-minutes."]}}